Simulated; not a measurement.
{"formula": "Na2USnCl8", "space_group": "P2/m", "property": "magnetic ground state among collinear orders", "method": {"name": "r²SCAN+U (U = 1 eV on uranium)", "program": "dft", "known_error": "On oxides and halides of Ce and uranium we have tested it on only two measured magnets, which are too few to give its error."}, "notes": ["The moments are spins alone, and a site's is that within a sphere whose radius is about 0.4 of its atom's shortest bond.", "The values with spin–orbit coupling rest on a further run, with no atom moved and the spins started along c. All the others leave it out. A small change in an actinide's spin doesn't show that the coupling matters little.", "The moments on uranium are the spins alone, without the orbital moment, which opposes the spin and is usually as large or larger. The real moments on uranium, and their order, may be quite different, or they may vanish.", "In our tests on UO₂, CeO₂ and CeF₃, the gap in r²SCAN+U was about 1 to 3 eV too narrow (against the measured gaps in Chen and Kaltsoyannis, J. Phys. Chem. C 126, 11426, 2022; Lukens et al., Chemical Science, 2023; and Itoh et al., Journal of Luminescence, 2009)."], "caution": "Some of these results are doubtful; see the notes after them.", "structure": {"cell": {"a": 6.316, "b": 8.531, "c": 6.556, "beta": 92.52}, "sites": [["Na", "2i", 0, 0.259, 0], ["U", "1g", 0.5, 0, 0.5], ["Sn", "1h", 0.5, 0.5, 0.5], ["Cl", "2m", 0.2325, 0, 0.1776], ["Cl", "2n", 0.2247, 0.5, 0.172], ["Cl", "4o", 0.2791, 0.2277, 0.6612]], "relaxed_in": "r²SCAN+U (U = 1 eV on uranium)", "starting_structure": "a calculated one from the Alexandria database"}, "values": {"magnetic_order": "ferromagnetic", "kind_of_order_is_decided_in_this_method": false, "net_moment_μB_per_formula_unit": 2.0, "magnetisation_T": 0.066, "site_moments_μB": {"U": 1.87}, "with_spin_orbit": {"sizes_of_spin_moments_μB": {"U": 1.75}, "net_spin_moment_μB_per_formula_unit": 1.89}, "without_it_on_the_same_k_points": {"sizes_of_spin_moments_μB": {"U": 1.87}, "net_spin_moment_μB_per_formula_unit": 2.0}}, "ground_state": {"method": "r²SCAN+U", "program": "dft", "energy_above_hull_meV_per_atom": 39}, "notes_on_the_results": {"notes": ["The lowest orders that were compared lie within 1 meV per magnetic atom of each other, so in this method the crystal would order only below about 10 K, if at all, unless other pairs of spins couple more strongly.", "The magnetic order is undecided, since the lowest states are too close to rank with confidence. One of them has opposed spins and no net moment, and the values are for another.", "This is the lowest state found from nine collinear starts. With the full k-points, and relaxed only where that promised a gain, the best other state, in which the share of U–U pairs that are opposed is all at 6.32 Å, none at 6.56 Å and all at 8.53 Å, lies within 0.1 meV per U of it.", "The electrons with a U may settle in several states, and this is the lowest that a search found in this cell."]}}